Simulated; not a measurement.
{"formula": "FeIrPt2", "space_group": "Cmmm", "property": "relaxed structure and formation energy", "method": {"name": "r²SCAN", "program": "dft", "known_error": "On magnetic metals in our tests, it missed measured formation enthalpies by 0.08 eV per atom and volumes by 2% on average. Its competing phases and elements may have used any of our builds. Put on one zero, their energies agreed within 0.13 meV per atom in nine of ten, but about one magnetic run in fifty ended in another state."}, "notes": ["A learned potential took the relaxation's first steps, and DFT finished it. No distortion of lower symmetry was looked for, except any that an order of spins or orbitals brings, so the crystal may be unstable against one.", "The values with spin–orbit coupling rest on a further run, with no atom moved and the spins started along c. All the others leave it out.", "The hull is built from a list of measured and predicted phases of these elements, in the same method. Most of those were relaxed by a learned potential and then loosely by DFT, which in a few left the potential's cell as it was.", "In our tests the cohesive energies of 22 transition metals missed by 0.4 eV per atom on average, and a compound carries its elements' errors in proportion.", "The states at the Fermi level are averaged over about 0.1 eV.", "The formation energy is relative to ferromagnetic bcc Fe, fcc Ir and fcc Pt.", "Our list of phases has no other structure of this formula, so none was compared.", "r²SCAN puts the magnetic metals Cr, Fe and Co too low in energy beside many of their compounds, so one that has been made can seem unstable, most of all where that element is among its competing phases. In our tests, the formation energies of CoSb, Co₂P, Zr₂Co, HfCo₂, FeGe, FeSi and Cr₃Si lay about 0.1 to 0.2 eV per atom above measured ones, but those of Pt's alloys with Cr or Fe (CrPt₃, FePt, FePt₃ and Fe₃Pt) lay about as far below.", "r²SCAN can give a metal moments that are too large, or that the real one lacks, and can choose the wrong order."], "values": {"formation_energy_eV_per_atom": -0.169, "energy_above_hull_meV_per_atom": 70, "cohesive_energy_eV_per_atom": 5.96, "band_gap_eV": 0.0, "states_at_fermi_level_per_eV_per_atom": 0.77, "unenhanced_sommerfeld_coefficient_mJ_per_K2_per_mol_of_atoms": 1.82, "density_g_per_cm3": 18.4, "volume_Å3_per_atom": 14.4, "magnetic_order": "ferromagnetic", "kind_of_order_is_decided_in_this_method": true, "net_moment_μB_per_formula_unit": 4.33, "formation_energy_with_spin_orbit_eV_per_atom": -0.161, "band_gap_with_spin_orbit_eV": 0.0, "states_at_fermi_level_with_spin_orbit_per_eV_per_atom": 0.79, "dimensions_of_bonding": 3, "is_polar": false, "nearest_neighbours_Å": {"Fe–Ir": 2.71, "Pt–Pt": 2.71}, "neighbours": {"Fe": "2 Ir at 2.71 Å, 2 Fe at 2.72 Å and 8 Pt at 2.74 Å [cuboctahedron]", "Ir": "2 Fe at 2.71 Å, 2 Ir at 2.72 Å and 8 Pt at 2.74 Å [cuboctahedron]", "Pt": "4 Pt (2 at 2.71 and 2 at 2.72 Å), 4 Fe at 2.74 Å and 4 Ir at 2.74 Å [cuboctahedron]"}, "lowest_mixture_of_other_formulas": [{"formula": "FePt3", "space_group": "Pm-3m", "share_of_atoms": 0.571, "formation_energy_eV_per_atom": -0.297, "structure_is_from": "the Materials Project"}, {"formula": "FeIr7", "space_group": "Fm-3m", "share_of_atoms": 0.286, "formation_energy_eV_per_atom": -0.071, "structure_is_from": "Alexandria"}, {"formula": "FePt", "space_group": "P4/mmm", "share_of_atoms": 0.143, "formation_energy_eV_per_atom": -0.341, "structure_is_from": "the Materials Project"}], "energy_above_that_mixture_meV_per_atom": 70}, "structure": {"cell": {"a": 5.424, "b": 7.797, "c": 2.725}, "sites": [["Fe", "2a", 0, 0, 0], ["Ir", "2b", 0.5, 0, 0], ["Pt", "4f", 0.25, 0.25, 0.5]], "relaxed_in": "r²SCAN", "before_relaxation": {"source": "a calculated one from the Alexandria database", "space_group": "Cmmm", "cell": {"a": 5.453, "b": 7.829, "c": 2.75}, "sites": [["Fe", "2a", 0, 0, 0], ["Ir", "2b", 0.5, 0, 0], ["Pt", "4f", 0.25, 0.25, 0.5]]}}, "run_times": {"relaxation_and_ground_state": ["The learned potential PET-OMat, first guess at the structure, which DFT may not use (4 atoms): 7 s on 4 vCPUs (Intel Xeon).", "r²SCAN single point, 12 runs: from 6 s (4 atoms, 600 k-points, light settings) to 24 s (8 atoms, 320 k-points, spin-polarised, light settings) on 4 vCPUs (AMD EPYC), summing to 2.5 min.", "r²SCAN single point, 7 runs (spin-polarised): from 7 s (16 atoms, 180 k-points, light settings) to 70 s (16 atoms, 864 k-points) on 16 vCPUs (AMD EPYC), summing to 2.8 min.", "r²SCAN relaxation, 7 runs (spin-polarised): from 7 s (4 atoms, 704 k-points, 4 steps) to 1.8 min (16 atoms, 864 k-points, 3 steps) on 16 vCPUs, summing to 4.3 min.", "r²SCAN single point with band energies (4 atoms, 3,456 k-points, bands at 553 k-points, spin-polarised): 16 s on 16 vCPUs (AMD EPYC).", "r²SCAN single point with density of states (4 atoms, 2,662 k-points, spin-polarised): 14 s on 16 vCPUs (AMD EPYC).", "r²SCAN+SOC single point with density of states (4 atoms, 2,662 k-points): 38 s on 16 vCPUs (AMD EPYC).", "Together these used 2.4 vCPU-hours."]}}